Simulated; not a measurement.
{"formula": "PdAgAu", "space_group": "C2/m", "property": "orbital make-up of the electronic states", "method": {"name": "r²SCAN, with Löwdin's projections of the states", "program": "our DFT code", "known_error": "In our tests on 61 crystals, our DFT code and VASP agreed within 0.05 eV on a centre and 1 point on a share nine times in ten, but another choice of orbitals often changes a share by 10 to 60% of itself, and typically moves a centre by 0.1 eV, or by 0.3 for an early metal's d and 0.7 for a metal's p."}, "notes": ["Our DFT code projects the states on free atoms' orbitals, made orthogonal by Löwdin's method, and our own script averages over energy, so counts and shares are approximate.", "A shell's centre is the mean energy of the middle 80% of its filled states, over all its element's atoms, and its marks are the means around their 10% and 90% points. Its count includes its share of the bonds, so a formally empty shell has one too.", "Energies are from the Fermi level, and states are counted down to −12 eV. A shell may have gaps between its marks, so its centre is a mean and needn't be a level. Weight in a distant band can pull a mark far out, and the centre too.", "Densities of states are of both spins, and are converged to about 5%, except beside narrow peaks and in dips. Those at the Fermi level are averaged over about 0.1 eV, so beside a steep edge they take in its tail.", "These states are calculated without spin–orbit coupling, which would split Au 5d."], "caution": "Some of these results are doubtful; see the notes after them.", "values": {"filled_shells": {"Pd 4d": {"electrons_per_atom": 9.5, "centre_eV": -2.1, "lower_mark_eV": -4.6, "upper_mark_eV": -0.7}, "Ag 4d": {"electrons_per_atom": 9.9, "centre_eV": -4.51, "lower_mark_eV": -6.0, "upper_mark_eV": -2.7}, "Au 5d": {"electrons_per_atom": 9.8, "centre_eV": -4.15, "lower_mark_eV": -5.9, "upper_mark_eV": -1.9}}, "states_at_the_fermi_level_per_eV_per_atom": 0.3, "mean_states_per_eV_per_atom_in_ranges_from_the_fermi_level": {"−1.5 to 0 eV": 1.1, "−0.3 to 0 eV": 0.33, "0 to 0.3 eV": 0.3, "0 to 1.5 eV": 0.28}, "shares_at_the_fermi_level_percent": {"Pd 4d": 43, "Au 5d": 9, "Ag 4d": 4, "the rest": 44}, "states_at_the_fermi_level_per_eV_per_atom_of_its_element": {"Pd 4d": 0.39, "Ag 4d": 0.036, "Au 5d": 0.08}}, "structure": {"cell": {"a": 10.558, "b": 2.852, "c": 6.863, "beta": 106.5}, "sites": [["Pd", "4i", 0.1943, 0, 0.1354], ["Ag", "4i", 0.1413, 0, 0.5308], ["Au", "4i", 0.4727, 0, 0.1935]], "relaxed_in": "r²SCAN", "starting_structure": "a calculated one from the Alexandria database"}, "ground_state": {"method": "r²SCAN", "program": "our DFT code", "energy_above_hull_meV_per_atom": 25, "magnetic_order": "none"}, "notes_on_the_results": {"notes": ["Within 1.5 eV of the Fermi level the density of states, per eV and atom and averaged over about 0.1 eV, is highest (1.98) at −0.95 eV. Within 1.5 eV of the Fermi level it is lowest (0.25) at +1.40 eV.", "The rest of the states lies in shells that aren't named, such as most elements' outer s, or in no orbital, as between the atoms. At the Fermi level it is so large that the named shells are a poor description. Most metals' empty p shells aren't projected on, so their neighbours' counts and shares take in part of that weight.", "The remaining notes are on the crystal's structure and ground state.", "Another structure of this formula, one built by analogy with a form of LiPdAu, in space group C2, lies 25 meV per atom below the crystal."]}, "run_times": {"this_property": ["Our DFT code, r²SCAN single point with density of states (6 atoms, 1,014 k-points, 5,760-point k-mesh for the density of states): 53 s on 16 vCPUs (Intel Xeon)."]}}